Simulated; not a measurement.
{"formula": "Mg2CdSe3", "space_group": "Cc", "property": "Seebeck coefficient against doping and temperature", "of": {"carriers": "holes"}, "method": {"name": "Boltzmann equation at a constant relaxation time, on r²SCAN's bands with spin–orbit coupling and without rVV10", "program": "The DFT code and BoltzTraP2 26.3.1"}, "notes": ["BoltzTraP2 interpolated the bands from 186 k-points that symmetry leaves distinct, and misses further points near the edges by about 1 meV.", "Each mass is that of one parabolic band with as many holes and the same conductivity or Seebeck coefficient.", "The values without an axis are for grains of all orientations side by side. In so low a symmetry the axes are the conductivity's principal ones, which are found anew at each doping and temperature.", "While one sign of carrier conducts, the coefficient depends on how the relaxation time changes with energy, and not on its length. The second set of values has scattering in proportion to the density of states, which in doped crystals missed measurements by more, nearly always falling short, and sometimes had the wrong sign.", "The highest power factor is sought among the dopings of 10¹⁷ to 10²¹ per cm³ that give the coefficient the carriers' own sign, and leave the Fermi level within 0.5 eV of the gap.", "Doping only moves the Fermi level in the static crystal's bands, which is crude at 10²¹ per cm³. Phonon drag and polarons are left out, and whether the crystal can be so doped or so heated isn't calculated.", "The remaining notes are on the crystal's structure and ground state.", "The gap in r²SCAN+rVV10 is typically 20 to 30% too narrow, by our tests."], "caution": "Some of these results are doubtful; see the notes after them.", "structure": {"cell": {"a": 7.327, "b": 12.691, "c": 7.33, "beta": 109.48}, "sites": [["Mg", "4a", 0, 0.0828, 0], ["Mg", "4a", 0.0017, 0.2488, 0.5], ["Cd", "4a", 0.0019, 0.415, 0.001], ["Se", "4a", 0.3707, 0.0874, 0.1184], ["Se", "4a", 0.373, 0.2552, 0.6287], ["Se", "4a", 0.385, 0.4168, 0.129]], "relaxed_in": "r²SCAN+rVV10", "starting_structure": "a calculated one from the Alexandria database"}, "values": {"net_doping_per_cm3": [1e+18, 1e+19, 1e+20, 1e+21], "seebeck_coefficient_microvolt_per_K": {"300 K": [578, 381, 196, 67], "600 K": [679, 481, 287, 117], "900 K": [734, 536, 339, 156]}, "seebeck_coefficient_with_scattering_by_density_of_states_microvolt_per_K": {"300 K": [498, 304, 134, 29], "600 K": [606, 408, 217, 63], "900 K": [664, 466, 271, 96]}, "seebeck_coefficient_by_axis_microvolt_per_K": {"best conducting": {"300 K": [571, 375, 195, 70], "600 K": [679, 481, 288, 116], "900 K": [732, 534, 337, 152]}, "second": {"300 K": [582, 385, 198, 71], "600 K": [684, 486, 292, 124], "900 K": [739, 541, 344, 160]}, "third": {"300 K": [582, 384, 195, 59], "600 K": [673, 475, 280, 111], "900 K": [730, 532, 336, 156]}}, "conductivity_over_relaxation_time_1e18_per_ohm_m_s": {"300 K": [0.023, 0.23, 2.2, 19], "600 K": [0.02, 0.2, 2.0, 17], "900 K": [0.017, 0.17, 1.7, 15]}, "conductivity_over_relaxation_time_by_axis_1e18_per_ohm_m_s": {"best conducting": {"300 K": [0.028, 0.28, 2.6, 23], "600 K": [0.024, 0.24, 2.4, 21], "900 K": [0.021, 0.21, 2.0, 18]}, "second": {"300 K": [0.021, 0.21, 2.1, 18], "600 K": [0.019, 0.19, 1.9, 17], "900 K": [0.017, 0.17, 1.7, 15]}, "third": {"300 K": [0.019, 0.19, 1.9, 15], "600 K": [0.016, 0.16, 1.6, 13], "900 K": [0.014, 0.14, 1.3, 11]}}, "fermi_level_below_the_valence_band_top_eV": {"300 K": [-0.1, -0.04, 0.03, 0.16], "600 K": [-0.27, -0.15, -0.03, 0.14], "900 K": [-0.47, -0.29, -0.11, 0.11]}, "conductivity_mass_in_electron_masses": {"300 K": [1.2, 1.2, 1.3, 1.5], "600 K": [1.4, 1.4, 1.4, 1.7], "900 K": [1.7, 1.7, 1.7, 1.9]}, "seebeck_mass_in_electron_masses": {"300 K": [1.9, 1.9, 2.0, 2.3], "600 K": [2.1, 2.1, 2.1, 2.2], "900 K": [2.1, 2.1, 2.2, 2.1]}, "highest_power_factor_over_relaxation_time_1e10_W_per_m_K2_s": {"300 K": 9.8, "600 K": 25, "900 K": 36}, "doping_at_that_power_factor_per_cm3": {"300 K": 3e+20, "600 K": 6e+20, "900 K": 9e+20}, "seebeck_coefficient_at_that_power_factor_microvolt_per_K": {"300 K": 117, "600 K": 150, "900 K": 167}, "gap_of_these_bands_eV": 2.4}, "ground_state": {"method": "r²SCAN+rVV10", "program": "dft", "energy_above_hull_meV_per_atom": 17, "magnetic_order": "none"}, "notes_on_the_results": {"notes": ["The bands have a gap of 2.40 eV, against a gap of 2.51 eV without spin–orbit coupling.", "Within 0.3 eV of their top, the valence bands have maxima at Γ (one valley), at Γ (one valley, 0.01 eV lower) and at the zone-boundary point k = (0, 0, 0.5) (one valley, with one spin, 0.27 eV lower). Here k is in the reciprocal axes of the conventional cell. Valleys with a barrier of under 15 meV between them count as one. Where the coupling parts the spins, a valley that is named for a point may lie beside it."], "on_the_method": {"known_error": "In our only tests with gaps over 1 eV in r²SCAN, on three oxides and TiCoSb, whose gaps reach 2.2 eV, it fell short of all 14 measured coefficients, typically by a third."}}, "run_times": {"this_property": ["r²SCAN single point, 2 runs (12 atoms): 19 s (36 k-points) and 56 s (5×5×5 k-mesh) on 4 vCPUs (Intel Xeon).", "r²SCAN single point with band energies, 2 runs (12 atoms, 36 k-points): 28 s (bands at 13 k-points) and 73 s (bands at 78 k-points) on 4 vCPUs (Intel Xeon).", "r²SCAN+SOC single point with band energies, 3 runs (12 atoms, 36 k-points): from 51 s (bands at 42 k-points) to 1.9 min (bands at 125 k-points) on 16 vCPUs (AMD EPYC), summing to 3.7 min.", "BoltzTraP2, band interpolation and Boltzmann transport (12 atoms, 18 bands, 186 irreducible k-points): 6 s on 4 vCPUs (Intel Xeon).", "BoltzTraP2, band interpolation and search for valleys (12 atoms, 18 bands, 186 irreducible k-points): 3 s on 4 vCPUs (Intel Xeon).", "Together these used 71 vCPU-minutes."]}}